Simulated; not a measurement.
{"formula": "Pb2ZrTiO6", "space_group": "R3m", "property": "point defect", "of": {"defect": "P on Ti's site"}, "method": {"name": "DD-RSH-CAM supercell at one k-point, with the atoms relaxed from where r²SCAN left them after a search in PBEsol, and corrected for its size, with r²SCAN's changes of energy in a larger supercell of 130 atoms", "program": "VASP 6.6.1, with our DFT code for the band gap and the permittivities, and pydefect 0.10.1 for the correction", "known_error": "Seventeen donors' levels were 0.19 eV from measured ones on average, but the six deeper than 0.1 eV were 0.4 off and the worst 1.7; those tests had no larger supercell and no relaxation in the hybrid. This method failed a later check on impurities of many sorts, though it would have passed without the cases in Ge. It missed 6 of 24 measured levels, and we allowed at most a fifth. With each missed one put at a band edge, it was off by 19% of the gap on average, and a guess of mid-gap by 28%. That leaves out 82 more, which it hadn't settled or hadn't been run for. Of the 17 in hosts other than Ge it missed 3, and was off by 14%, against that guess's 25%."}, "notes": ["Charges from +1 to −1 were calculated, in a supercell of 60 atoms whose images lie 10.0 Å apart. There, at one mean-value k-point, away from Γ, VASP relaxed 13 defect structures with PBEsol, and then, with r²SCAN, the best at each charge that the defect held. A relaxation stops, often at its first step in the second functional, once it is predicted to gain under 4 meV more in the first or 8 meV in the second, and that gain is counted. One that runs out of steps may have up to 50 meV left. The size correction (after Kumagai and Oba) uses a static permittivity of 30 to 171 by axis.", "Only the nearest neighbours are listed, so longer bonds may be left out.", "The remaining notes are on the crystal's structure and ground state.", "In a wide-gap oxide of Ti, V, Nb, Ta, Mo or W, the gap in r²SCAN is typically 0 to 15% below the measured edge of absorption, by our tests."], "caution": "Some of these results are doubtful; see the notes after them.", "structure": {"cell": {"a": 5.735, "c": 14.245}, "sites": [["Pb", "3a", 0, 0, 0], ["Pb", "3a", 0, 0, 0.4975], ["Zr", "3a", 0, 0, 0.7296], ["Ti", "3a", 0, 0, 0.2297], ["O", "9b", 0.1667, 0.8333, 0.2936], ["O", "9b", 0.1768, 0.8232, 0.7987]], "relaxed_in": "r²SCAN", "starting_structure": "a calculated one from the Materials Project"}, "values": {"host_band_gap_eV": 4.36, "stable_charges": null, "transition_levels": [{"charges": "+1/0", "above_valence_band_eV": 2.91, "below_conduction_band_eV": 1.45}, {"charges": "0/-1", "above_valence_band_eV": null, "below_conduction_band_eV": null}], "capture_of_a_carrier": {"charge_before": 0, "captures": "hole", "zero_phonon_line_eV": 2.91, "relaxation_energy_eV": 0.86, "mean_phonon_energy_meV": 78, "huang_rhys_factor": null, "classical_barrier_to_nonradiative_capture_eV": 1.22, "emission_peak_if_radiative_eV": 2.05, "emission_width_at_300_K_eV": 0.64}}, "ground_state": {"method": "r²SCAN", "program": "our DFT code", "energy_above_hull_meV_per_atom": 31, "magnetic_order": "none"}, "notes_on_the_results": {"notes": ["VASP then relaxed the perfect cell and four of the defect's structures in DD-RSH-CAM, on the same lattice. The perfect cell's atoms moved by up to 0.05 Å, which gained 0.11 eV, and the defect's structures were given the same moves beforehand. The valence-band top is the perfect cell's highest level, moved by r²SCAN's step from its k-point to the true top. The gap of 4.36 eV is DD-RSH-CAM's by our DFT code on r²SCAN's structure, less the 0.01 eV by which relaxing narrowed it at the cell's k-point. These values leave out spin–orbit coupling, which narrows the ground state's gap by 0.04 eV. DD-RSH-CAM's share of exact exchange falls from 100% at short range to 16% at long range, which is the inverse of the crystal's electronic permittivity, and is half way between at 0.3 Å. Where a band edge is made of d levels whose shell isn't full, DD-RSH-CAM's gap can be far too wide: by 1 to 3 eV in the monoxides from MnO to NiO (Liu et al., 2020, J. Phys.: Condens. Matter 32, 015502). In our tests it is 0.7 eV too wide in TiO₂, whose shell is empty, and in LiCoO₂, whose cobalt has no moment, it is 6.5 eV where HSE06 gives 4.2.", "The study in r²SCAN has these doubts. At a charge of −1, but for the move of the conduction-band bottom to HSE06's, electrons are bound hardly more deeply than in the perfect crystal, if at all, and may lie on the host. So that charge isn't counted. Whether a charge more negative than +1 is stable isn't known, since that turns on an energy that this method can't give. The hybrid started only from its structures, so a level beside a charge of −1 isn't settled here either.", "With r²SCAN, VASP also relaxed the states that are stable or nearly so in a larger supercell, of 130 atoms whose images lie 12.8 Å apart, and corrected them likewise. That changed their energies by +0.04 eV at +1, −0.08 eV at 0 and −0.07 eV at −1. DD-RSH-CAM wasn't run in that cell, and its energies at those charges are given the same changes.", "As the Fermi level rises through the gap, the defect's charge seems to go from +1 to 0, then −1. (+1/0) lies 2.91 eV above the valence-band top and 1.45 eV below the conduction-band bottom. (0/−1) isn't settled, and came out 3.09 eV above the valence-band top and 1.27 eV below the conduction-band bottom.", "Counting from the valence-band top, the study from r²SCAN's energies, in HSE06's gap of 3.9 eV, has (+1/−1) at 2.96 eV. That puts (+1/−1) 0.92 eV below HSE06's conduction-band bottom. Not all of that study's levels are settled.", "At a charge of +1, it has 6 O at 1.65 to 1.88 Å, where Ti had 6 O at 1.87 to 2.11 Å. At a charge of 0, with one unpaired electron and 96% of the atoms' spin on one Ti, it has 6 O at 1.65 to 1.86 Å, where Ti had 6 O at 1.87 to 2.11 Å. At a charge of −1, it has 3 O at 1.59 to 1.64 Å, where Ti had 6 O at 1.87 to 2.11 Å (of which 3 O are now 2.68 to 2.77 Å away), and lies 0.6 Å off the site.", "The defect's own relaxation in DD-RSH-CAM gained 0.10 eV at +1, 0.16 eV at 0 and 0.13 eV at −1.", "At a charge of 0 the defect can capture a hole from the valence-band top, which frees 2.91 eV. The atoms then move, by 4.7 amu^½ Å in mass-weighted distance, and give 0.86 eV to phonons, so the emission peaks at 2.05 eV. Of that relaxation, 0.07 eV is the correction for the cell's size, mostly for the ions' polarisation beyond it. The motion and its forces are only those within the cell. By the forces that set off that motion, the phonons' mean energy is 78 meV, and so the Huang–Rhys factor is 11. That makes the band 0.61 eV wide at half its height in the cold, and 0.64 eV at 300 K. The two states' parabolas cross 1.2 eV up, which is the classical barrier to capture without light. Any error in DD-RSH-CAM's gap passes into these energies. Stiff modes rule the phonons' mean energy, and far softer ones the atoms' motion, so that Huang–Rhys factor can't be trusted. This hybrid's light wasn't checked against measurement.", "This defect has no settled list of stable charges in HSE06 or DD-RSH-CAM, so the functionals aren't compared on those, or on whether it has donor or acceptor levels. No level has a value in two of them. These results aren't independent: each hybrid starts from r²SCAN's structures and spins and tries no other charge, and r²SCAN takes HSE06's band edges.", "The remaining notes are on the crystal's structure and ground state.", "Another structure of this formula, one from the Materials Project in space group P4mm, lies 10 meV per atom below the crystal."]}, "run_times": {"this_property": ["Our DFT code, r²SCAN DFPT permittivity and Born charges with their ground state (10 atoms, 4×4×4 k-mesh, further k-points of its own for the field's response): 16 s on 4 vCPUs (AMD EPYC).", "Our DFT code, RPA@r²SCAN dielectric matrix at one q-point with its ground state (10 atoms, 4 k-points, 1,214 empty bands, 150 eV screening cutoff): 10 s on 16 vCPUs (AMD EPYC).", "Our DFT code, DD-RSH-CAM single point (10 atoms, 50 k-points): 21 s on 16 vCPUs (AMD EPYC).", "Our DFT code, DD-RSH-CAM's screened stand-in single point with band energies (10 atoms, 50 k-points, bands at 3 k-points): 44 s on 16 vCPUs (AMD EPYC).", "Our DFT code, r²SCAN single point (10 atoms, 4×4×4 k-mesh): 6 s on 4 vCPUs (AMD EPYC).", "Our DFT code, HSE06 single point with band energies (10 atoms, 50 k-points, bands at 3 k-points): 34 s on 16 vCPUs (AMD EPYC).", "Our DFT code, r²SCAN single point with band energies (10 atoms, 5×5×5 k-mesh, bands at 4 k-points): 7 s on 4 vCPUs (AMD EPYC).", "Our DFT code, r²SCAN DFPT Γ-point phonons, permittivity and Born charges with their ground state (10 atoms, 4×4×4 k-mesh, further k-points of its own for the field's response): 17 s on 16 vCPUs (AMD EPYC).", "Our DFT code, r²SCAN DFPT Γ-point phonons with their ground state (10 atoms, 320 k-points): 36 s on 16 vCPUs (AMD EPYC).", "pydefect, finite-size charge corrections, 25 runs: 1 to 3 s each on 4 vCPUs, summing to 60 s.", "Its runs, timed or not, include those on the perfect crystal, and the semilocal search for the defect's structures."]}}